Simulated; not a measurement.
{"series": "Ions by the loss of F from BMeₙF, in the gas", "what_changes": "the number of Me ligands, n", "about": "These values are gathered from the members' own records, and the series may have further members that aren't given here. A pair of members is compared in the methods that have both. The methods disagree on it if two put it in opposite orders, each by more than any stated margin, and it's otherwise too close to tell if one is within that margin. Signs are counted likewise. A percentage is null where the mean size is within the margin. Agreement between methods doesn't show that they're right.", "quantities": [{"quantity": "the threshold at 0 K of dissociative attachment, with the electron on what is lost, in eV", "methods_and_checks": ["A threshold is the least energy that an electron has to bring for the parts at rest, with no barrier or resonance calculated, and a negative one means that the step gives out energy. Single points in PySCF, in a triple-zeta basis with diffuse functions (quadruple zeta for CCSD(T)), on ωB97X-D3(BJ) structures, with a shared spin–orbit shift and, unless the value is vertical, zero-point energy. A member may never have been made. Each ion has the lowest form that any start reached. Other isomers weren't searched for, and may lie lower. Thresholds of attachment aren't checked against measurements."], "members": [{"member": "e⁻ + BF → B + F⁻", "ωB97M-V": 4.55, "PBE0-D3(BJ)": 4.45, "r²SCAN-D4": 4.44, "B2GP-PLYP-D3(BJ)": 4.36, "CCSD(T)": 4.41}, {"member": "e⁻ + BMeF → BMe + F⁻", "ωB97M-V": 2.54, "PBE0-D3(BJ)": 2.93, "r²SCAN-D4": 3.07, "B2GP-PLYP-D3(BJ)": 2.69, "CCSD(T)": 2.51}, {"member": "e⁻ + BMe2F → BMe2 + F⁻", "ωB97M-V": 4.02, "PBE0-D3(BJ)": 3.89, "r²SCAN-D4": 3.84, "B2GP-PLYP-D3(BJ)": 3.9, "CCSD(T)": 3.96}], "agreement": {"margin": 0.05, "all methods": {"on_each_member's_sign": {"agree": 3, "disagree": 0}, "on_each_pair's_order": {"agree": 3, "disagree": 0}}, "PBE0-D3(BJ) against ωB97M-V": {"on_each_member's_sign": {"agree": 3, "disagree": 0}, "on_each_pair's_order": {"agree": 3, "disagree": 0}, "mean_difference": 0.0533, "mean_absolute_difference_as_percent_of_the_mean_size": 5.6, "mean_absolute_difference_in_changes_between_members_as_percent_of_their_mean_size": 25.9}, "r²SCAN-D4 against ωB97M-V": {"on_each_member's_sign": {"agree": 3, "disagree": 0}, "on_each_pair's_order": {"agree": 3, "disagree": 0}, "mean_difference": 0.08, "mean_absolute_difference_as_percent_of_the_mean_size": 7.4, "mean_absolute_difference_in_changes_between_members_as_percent_of_their_mean_size": 35.3}, "B2GP-PLYP-D3(BJ) against ωB97M-V": {"on_each_member's_sign": {"agree": 3, "disagree": 0}, "on_each_pair's_order": {"agree": 3, "disagree": 0}, "mean_difference": -0.0533, "mean_absolute_difference_as_percent_of_the_mean_size": 4.1, "mean_absolute_difference_in_changes_between_members_as_percent_of_their_mean_size": 16.9}, "CCSD(T) against ωB97M-V": {"on_each_member's_sign": {"agree": 3, "disagree": 0}, "on_each_pair's_order": {"agree": 3, "disagree": 0}, "mean_difference": -0.0767, "mean_absolute_difference_as_percent_of_the_mean_size": 2.1, "mean_absolute_difference_in_changes_between_members_as_percent_of_their_mean_size": 5.5}}}, {"quantity": "the threshold at 0 K of dissociative ionisation, in eV", "methods_and_checks": ["A threshold is the least energy that an electron has to bring for the parts at rest, with no barrier or resonance calculated, and a negative one means that the step gives out energy. Single points in PySCF, in a triple-zeta basis with diffuse functions (quadruple zeta for CCSD(T)), on ωB97X-D3(BJ) structures, with a shared spin–orbit shift and, unless the value is vertical, zero-point energy. A member may never have been made. Each ion has the lowest form that any start reached. Other isomers weren't searched for, and may lie lower. The check that follows covers only the members that are marked as within it. On 16 measured thresholds of dissociative ionisation (of halomethanes, three hydrides and three carbonyls), ωB97M-V is off by a mean of 0.25 eV (2.1%), which passes the limit of 3% that was set beforehand, as do its trends."], "members": [{"member": "e⁻ + BF → B⁺ + F + 2 e⁻", "ωB97M-V": 16.13, "PBE0-D3(BJ)": 16.32, "r²SCAN-D4": 16.49, "B2GP-PLYP-D3(BJ)": 16.18, "CCSD(T)": 15.99}, {"member": "e⁻ + BMeF → BMe⁺ + F + 2 e⁻", "ωB97M-V": 14.67, "PBE0-D3(BJ)": 14.68, "r²SCAN-D4": 14.71, "B2GP-PLYP-D3(BJ)": 14.66, "CCSD(T)": 14.72}, {"member": "e⁻ + BMe2F → BMe2⁺ + F + 2 e⁻", "ωB97M-V": 13.22, "PBE0-D3(BJ)": 13.18, "r²SCAN-D4": 13.23, "B2GP-PLYP-D3(BJ)": 13.24, "CCSD(T)": 13.38}], "agreement": {"margin": 0.05, "all methods": {"on_each_member's_sign": {"agree": 3, "disagree": 0}, "on_each_pair's_order": {"agree": 3, "disagree": 0}}, "PBE0-D3(BJ) against ωB97M-V": {"on_each_member's_sign": {"agree": 3, "disagree": 0}, "on_each_pair's_order": {"agree": 3, "disagree": 0}, "mean_difference": 0.0533, "mean_absolute_difference_as_percent_of_the_mean_size": 0.5, "mean_absolute_difference_in_changes_between_members_as_percent_of_their_mean_size": 7.9}, "r²SCAN-D4 against ωB97M-V": {"on_each_member's_sign": {"agree": 3, "disagree": 0}, "on_each_pair's_order": {"agree": 3, "disagree": 0}, "mean_difference": 0.137, "mean_absolute_difference_as_percent_of_the_mean_size": 0.9, "mean_absolute_difference_in_changes_between_members_as_percent_of_their_mean_size": 12.0}, "B2GP-PLYP-D3(BJ) against ωB97M-V": {"on_each_member's_sign": {"agree": 3, "disagree": 0}, "on_each_pair's_order": {"agree": 3, "disagree": 0}, "mean_difference": 0.02, "mean_absolute_difference_as_percent_of_the_mean_size": 0.2, "mean_absolute_difference_in_changes_between_members_as_percent_of_their_mean_size": 2.1}, "CCSD(T) against ωB97M-V": {"on_each_member's_sign": {"agree": 3, "disagree": 0}, "on_each_pair's_order": {"agree": 3, "disagree": 0}, "mean_difference": 0.0233, "mean_absolute_difference_as_percent_of_the_mean_size": 0.8, "mean_absolute_difference_in_changes_between_members_as_percent_of_their_mean_size": 10.3}}}, {"quantity": "the threshold at 0 K of dissociative attachment, with the electron on what remains, in eV", "methods_and_checks": ["A threshold is the least energy that an electron has to bring for the parts at rest, with no barrier or resonance calculated, and a negative one means that the step gives out energy. Single points in PySCF, in a triple-zeta basis with diffuse functions (quadruple zeta for CCSD(T)), on ωB97X-D3(BJ) structures, with a shared spin–orbit shift and, unless the value is vertical, zero-point energy. A member may never have been made. Each ion has the lowest form that any start reached. Other isomers weren't searched for, and may lie lower. Thresholds of attachment aren't checked against measurements."], "members": [{"member": "e⁻ + BF → B⁻ + F", "ωB97M-V": 7.56, "PBE0-D3(BJ)": 7.21, "r²SCAN-D4": 7.15, "B2GP-PLYP-D3(BJ)": 7.49, "CCSD(T)": 7.5}, {"member": "e⁻ + BMe2F → BMe2⁻ + F", "ωB97M-V": 7.3, "PBE0-D3(BJ)": 7.22, "r²SCAN-D4": 7.28, "B2GP-PLYP-D3(BJ)": 7.29, "CCSD(T)": 7.14}], "agreement": {"margin": 0.05, "all methods": {"on_each_member's_sign": {"agree": 2, "disagree": 0}, "on_each_pair's_order": {"agree": 0, "disagree": 1}}, "PBE0-D3(BJ) against ωB97M-V": {"on_each_member's_sign": {"agree": 2, "disagree": 0}, "on_each_pair's_order": {"agree": 0, "disagree": 0, "too_close_to_tell": 1}, "mean_difference": -0.215, "mean_absolute_difference_as_percent_of_the_mean_size": 2.9, "mean_absolute_difference_in_changes_between_members_as_percent_of_their_mean_size": 103.8}, "r²SCAN-D4 against ωB97M-V": {"on_each_member's_sign": {"agree": 2, "disagree": 0}, "on_each_pair's_order": {"agree": 0, "disagree": 1}, "mean_difference": -0.215, "mean_absolute_difference_as_percent_of_the_mean_size": 2.9, "mean_absolute_difference_in_changes_between_members_as_percent_of_their_mean_size": 150.0}, "B2GP-PLYP-D3(BJ) against ωB97M-V": {"on_each_member's_sign": {"agree": 2, "disagree": 0}, "on_each_pair's_order": {"agree": 1, "disagree": 0}, "mean_difference": -0.04, "mean_absolute_difference_as_percent_of_the_mean_size": 0.5, "mean_absolute_difference_in_changes_between_members_as_percent_of_their_mean_size": 23.1}, "CCSD(T) against ωB97M-V": {"on_each_member's_sign": {"agree": 2, "disagree": 0}, "on_each_pair's_order": {"agree": 1, "disagree": 0}, "mean_difference": -0.11, "mean_absolute_difference_as_percent_of_the_mean_size": 1.5, "mean_absolute_difference_in_changes_between_members_as_percent_of_their_mean_size": 38.5}}}]}